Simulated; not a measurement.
{"formula": "Sr2RhPt3Sn4", "space_group": "P-4m2", "property": "Mössbauer parameters", "of": {"nucleus": "119Sn"}, "method": {"name": "r²SCAN", "program": "dft", "known_error": "In our tests its isomer shifts missed 27 measured ones by 0.12 mm/s on average, and its splittings were typically a quarter off, and too large for tin(II)."}, "notes": ["The parameters are for atoms at rest. Velocities are for the γ ray of 23.87 keV. The splitting has the sign of eQVzz, for the excited level's tabulated quadrupole moment Q of −132 mb (Stone, IAEA, INDC(NDS)-0833, 2021). A site's number counts its element's sites in the structure's order.", "The isomer shift is against CaSnO₃ or SnO₂, from the density at the nucleus by a straight line that is fitted to the measured shifts of 27 sites. How well it ranks similar crystals hasn't been tested.", "Spin–orbit coupling is left out, which can move the gradients at and beside Pt and Sn. In our tests it moved some heavy elements' by next to nothing, and Bi's in Bi₂Se₃ by over half."], "structure": {"cell": {"a": 4.578, "c": 10.895}, "sites": [["Sr", "2g", 0, 0.5, 0.2458], ["Rh", "1a", 0, 0, 0], ["Pt", "1b", 0.5, 0.5, 0], ["Pt", "2g", 0, 0.5, 0.6316], ["Sn", "1c", 0.5, 0.5, 0.5], ["Sn", "1d", 0, 0, 0.5], ["Sn", "2g", 0, 0.5, 0.8758]], "relaxed_in": "r²SCAN", "starting_structure": "a calculated one from the Alexandria database"}, "values": {"sites": {"Sn1": {"isomer_shift_mm_per_s": 1.69, "quadrupole_splitting_mm_per_s": 0.91, "Vzz_1e21_V_per_m2": -11.0, "asymmetry": 0, "Vzz_axis": "along c"}, "Sn2": {"isomer_shift_mm_per_s": 1.7, "quadrupole_splitting_mm_per_s": 0.95, "Vzz_1e21_V_per_m2": -11.4, "asymmetry": 0, "Vzz_axis": "along c"}, "Sn3": {"isomer_shift_mm_per_s": 1.68, "quadrupole_splitting_mm_per_s": 0.34, "Vzz_1e21_V_per_m2": -3.86, "asymmetry": 0.61, "Vzz_axis": "along c (towards a neighbouring Pt)"}}, "mean_isomer_shift_mm_per_s": 1.69}, "ground_state": {"method": "r²SCAN", "program": "dft", "energy_above_hull_meV_per_atom": 14, "magnetic_order": "none"}, "notes_on_the_results": {"notes": ["By Löwdin's projections, Sn1's valence shell holds 1.36 s and 2.72 p electrons, of which the p orbital along the axis of Vzz holds 1.03 electrons, and the two across it 0.84 each on average; Sn2's valence shell holds 1.36 s and 2.71 p electrons, of which the p orbital along the axis of Vzz holds 1.03 electrons, and the two across it 0.84 each on average; Sn3's valence shell holds 1.35 s and 2.78 p electrons, of which the p orbital along the axis of Vzz holds 0.95 electrons, and the two across it 0.91 each on average. These counts move charge from anions to cations, so they compare only between sites with like neighbours, and to about 0.03 electron. In our tests an imbalance of under 0.2 electron followed the gradient poorly. In a few test crystals an s electron was worth about +3.6 mm/s of shift, and a p electron −0.4."]}, "run_times": {"this_property": ["r²SCAN single point with electric field gradients (10 atoms, 1,690 k-points): 26 s on 16 vCPUs (AMD EPYC).", "r²SCAN single point with electric field gradients (10 atoms, 784 k-points): 63 s on 4 vCPUs (AMD EPYC).", "r²SCAN single point (10 atoms, 384 k-points): 38 s on 4 vCPUs (AMD EPYC).", "Together these used 14 vCPU-minutes."]}}